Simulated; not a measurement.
{"formula": "Zr2Ir5AlB2", "space_group": "P4/mbm", "property": "optical response and colour of a metal", "method": {"name": "r²SCAN", "program": "dft", "known_error": "In our tests on 21 metals, its reflectance near 633 nm missed the measured one by 4 percentage points in the median, but by 19 to 28 in copper, TiN and AuAl₂, and in an earlier test by 38 in VN."}, "notes": ["The spectrum is that of independent particles, without local fields or spin–orbit coupling. The free electrons' damping isn't calculated, but taken as 0.1 eV. The transitions between bands are smeared by 0.1 eV, and their lifetimes, which would smooth peaks and dips, are left out.", "A reflectance is a flat surface's at normal incidence, and the colour is that of its mirror reflection in daylight. They and ε are means over polarisations. The film is free-standing and has that mean ε, and the sunlight is AM1.5G. The sphere is far smaller than the wavelength, and a value for a range is a mean over photon energy. The dip is the lowest clear local minimum from 390 to 750 nm, and its place is only rough.", "The lowest plasmon is taken as the first energy at which ε₁ rises through zero with an ε₂ under 2, or under 5 if that zero is sharp. The strongest peak of energy loss can lie far higher. Over 8 eV ε₁ often grazes zero, so the plasmon can be many eV wide, and another zero could have counted. Its energy hasn't been tested against measurement."], "caution": "Some of these results are doubtful; see the notes after them.", "values": {"unscreened_plasma_energy_of_free_electrons_eV": 4.37, "least_unscreened_plasma_energy_over_polarisations_eV": 1.61, "polarisation_of_plasmon_and_onset": "along c", "lowest_plasmon_eV": 22.34, "interband_onset_eV": null, "reflectance_percent": {"450 nm": 46, "550 nm": 49, "633 nm": 46, "650 nm": 48}, "permittivity_at_633_nm": {"ε1": 14, "ε2": 16}, "dip_in_reflectance": {"wavelength_nm": 620, "reflectance_percent": 46}, "interband_ε2": {"0.5 eV": 27, "0.75 eV": 28, "1 eV": 16, "1.25 eV": 13, "1.5 eV": 12, "2 eV": 16, "3 eV": 18, "5 eV": 12}, "colour_CIELAB": {"L*": 75, "a*": -3, "b*": 2, "C*": 3}, "sunlight_absorbed_by_an_opaque_piece_percent": 47, "daylight_through_a_10_nm_film_percent": 23, "width_of_hyperbolic_range_eV": 0.64, "absorption_of_a_small_sphere_in_water_um2_per_um3": {"400 to 700 nm": 11, "700 to 1350 nm": 3.8}, "mean_interband_ε2_from_800_to_2500_nm": 18}, "structure": {"cell": {"a": 9.231, "c": 3.217}, "sites": [["Zr", "4g", 0.1766, 0.6766, 0], ["Ir", "2c", 0, 0.5, 0.5], ["Ir", "8j", 0.07, 0.2162, 0.5], ["Al", "2a", 0, 0, 0], ["B", "4g", 0.3775, 0.8775, 0]], "relaxed_in": "r²SCAN", "starting_structure": "a calculated one from the Alexandria database"}, "ground_state": {"method": "r²SCAN", "program": "dft", "energy_above_hull_meV_per_atom": 53, "magnetic_order": "none"}, "notes_on_the_results": {"notes": ["The free electrons' plasma energy is 4.37 eV (1.6 across c and 7.2 along c). The plasmon is given for light polarised along c, where the crystal conducts best. That polarisation's ε₁ first rises through zero at 1.96 eV, but with an ε₂ of 8.9 that is too damped to count as a plasmon. The lowest zero that is sharp, or has little loss, is the plasmon at 22.34 eV.", "Up to 8 eV, the mean ε₂ of the transitions between bands has a local peak of 20 at 2.4 eV. For light polarised along c, the ε₂ of the transitions between bands is already over 1 at 0.3 eV, the lowest energy that is looked at, so no onset is given. A clear window, in which it stays under 1 just above the plasmon, is looked for only where the plasmon lies under 5 eV.", "At 633 nm, depending on the polarisation, it reflects 50% across c and 40% along c, a contrast of 10 points.", "Between 0.5 and 5 eV, a small sphere of it in water absorbs with its most prominent peak at 1.88 eV, where its cross-section for each volume is 11 μm² per μm³ and ε is −2.8 + 8.1i for the polarisation that absorbs most. By 5 eV that cross-section has risen further, to 38. The sphere's plasmon needs ε₁ near −3.5 and a small ε₂.", "From 1.04 eV to 1.68 eV the crystal is hyperbolic: ε₁ is negative for one polarisation and positive for another, and in both larger in size than ε₂. The loss matters least at 1.27 eV, where ε is 17 + 12i across c and −23 + 17i along c. Its lower end is set by the positive ε₁, and just beyond it ε is 14 + 14i across c. Its upper end is set by the negative ε₁, and just beyond it ε is −10 + 10i along c.", "Its free electrons move almost only along one direction. Such a metal often opens a gap by a Peierls distortion, which needs a larger cell or less symmetry than the relaxation allows."]}, "run_times": {"this_property": ["r²SCAN single point with independent-particle optics (20 atoms, 224 k-points, 112-point k-mesh for the optics, 279 bands, k·p interpolation between the k-points): 2.4 min on 4 vCPUs (AMD EPYC)."]}}